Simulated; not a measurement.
{"formula": "CrPd2Si3", "space_group": "Pmc2_1", "property": "relaxed structure and formation energy", "method": {"name": "r²SCAN", "program": "dft", "known_error": "On magnetic metals in our tests, it missed measured formation enthalpies by 0.08 eV per atom and volumes by 2% on average. Its competing phases and elements may have used any of our builds. Put on one zero, their energies agreed within 0.13 meV per atom in nine of ten, but about one magnetic run in fifty ended in another state."}, "notes": ["The hull is built from a list of measured and predicted phases of these elements, in the same method. Most of those were relaxed by a learned potential and then loosely by DFT, which in a few left the potential's cell as it was.", "In our tests the cohesive energies of 22 transition metals missed by 0.4 eV per atom on average, and a compound carries its elements' errors in proportion.", "The states at the Fermi level are averaged over about 0.1 eV.", "A label such as Pd1 counts that element's sites, in the structure's order.", "Our list of phases has no other structure of this formula, so none was compared.", "r²SCAN puts the magnetic metals Cr, Fe and Co too low in energy beside many of their compounds, so one that has been made can seem unstable, most of all where that element is among its competing phases. In our tests, the formation energies of CoSb, Co₂P, Zr₂Co, HfCo₂, FeGe, FeSi and Cr₃Si lay about 0.1 to 0.2 eV per atom above measured ones, but those of Pt's alloys with Cr or Fe (CrPt₃, FePt, FePt₃ and Fe₃Pt) lay about as far below.", "r²SCAN can give a metal moments that are too large, or that the real one lacks, and can choose the wrong order."], "caution": "Some of these results are doubtful; see the notes after them.", "values": {"formation_energy_eV_per_atom": -0.385, "energy_above_hull_meV_per_atom": 90, "cohesive_energy_eV_per_atom": 4.67, "band_gap_eV": 0.0, "states_at_fermi_level_per_eV_per_atom": 0.19, "unenhanced_sommerfeld_coefficient_mJ_per_K2_per_mol_of_atoms": 0.45, "density_g_per_cm3": 7.06, "volume_Å3_per_atom": 13.68, "magnetic_order": "antiferromagnetic", "kind_of_order_is_decided_in_this_method": true, "net_moment_μB_per_formula_unit": 0.0, "dimensions_of_bonding": 3, "is_polar": true, "nearest_neighbours_Å": {"Pd–Si": 2.39, "Cr–Si": 2.4}, "neighbours": {"Cr": "7 Si at 2.40 to 2.48 Å and 3 Pd (1 at 2.78, 1 at 2.84 and 1 at 2.85 Å)", "Pd1": "5 Si (1 at 2.39, 2 at 2.46 and 2 at 2.53 Å), 3 Cr (1 at 2.78, 1 at 2.84 and 1 at 2.85 Å) and 2 Pd at 2.90 Å", "Pd2": "6 Si at 2.47 to 2.60 Å and 4 Pd (2 at 2.82 and 2 at 2.90 Å)", "Si1": "5 Pd (1 at 2.39, 2 at 2.47 and 2 at 2.60 Å), 1 Cr at 2.48 Å and 2 Si at 2.60 Å", "Si2": "4 Cr (2 at 2.40 and 2 at 2.42 Å), 2 Pd at 2.46 Å and 3 Si (2 at 2.82 and 1 at 2.85 Å)", "Si3": "2 Cr at 2.44 Å, 4 Pd (1 at 2.48, 2 at 2.53 and 1 at 2.55 Å) and 3 Si (2 at 2.60 and 1 at 2.85 Å)"}, "shortest_distances_of_other_pairs_Å": {"Cr–Cr": 3.33}, "lowest_mixture_of_other_formulas": [{"formula": "CrSi2", "space_group": "I4/mmm", "share_of_atoms": 0.5, "formation_energy_eV_per_atom": -0.267, "structure_is_from": "the Materials Project"}, {"formula": "Pd2Si", "space_group": "P-62m", "share_of_atoms": 0.5, "formation_energy_eV_per_atom": -0.683, "structure_is_from": "the Materials Project"}], "energy_above_that_mixture_meV_per_atom": 90}, "structure": {"cell": {"a": 3.334, "b": 9.035, "c": 5.449}, "sites": [["Cr", "2a", 0, 0.1086, 0], ["Pd", "2a", 0, 0.1986, 0.4993], ["Pd", "2b", 0.5, 0.4608, 0.4903], ["Si", "2a", 0, 0.3657, 0.1592], ["Si", "2b", 0.5, 0.0394, 0.3], ["Si", "2b", 0.5, 0.2754, 0.8247]], "relaxed_in": "r²SCAN", "before_relaxation": {"source": "a guess, made by putting other elements into a known structure and scaling its cell", "space_group": "Pmc2_1", "cell": {"a": 3.431, "b": 9.011, "c": 5.399}, "sites": [["Cr", "2a", 0, 0.105, 0], ["Pd", "2a", 0, 0.2148, 0.4973], ["Pd", "2b", 0.5, 0.468, 0.5003], ["Si", "2a", 0, 0.369, 0.1521], ["Si", "2b", 0.5, 0.0672, 0.3327], ["Si", "2b", 0.5, 0.2782, 0.8181]]}}, "notes_on_the_results": {"notes": ["DFT reaches this structure both by itself and after a learned potential has taken the relaxation's first steps. No distortion of lower symmetry was looked for, except any that an order of spins or orbitals brings, so the crystal may be unstable against one.", "The formation energy is relative to antiferromagnetic bcc Cr, fcc Pd (ferromagnetic in r²SCAN, unlike the real metal; the moments lower that metal by about 10 meV per Pd atom) and diamond Si.", "The CrSi₂ in the mixture lies 21 meV per atom below a measured form, which is in space group P6_422 (COD 1532201).", "Against the structure on which the magnetic orders were first compared, the lowest one's relaxation strains the crystal by up to 1.8% and shifts atoms by up to 0.05 Å.", "Its electrons could fill whole bands, but these overlap the next by at least 0.71 eV."]}, "run_times": {"relaxation_and_ground_state": ["The learned potential PET-OMat, first guess at the structure, which DFT may not use (12 atoms): 8 s on 4 vCPUs (AMD EPYC).", "r²SCAN single point, 4 runs (12 atoms): from 13 s (60 k-points, spin-polarised) to 39 s (224 k-points, spin-polarised, light settings) on 4 vCPUs (AMD EPYC), summing to 88 s.", "r²SCAN single point, 22 runs (spin-polarised): from 11 s (12 atoms, 288 k-points, light settings) to 59 s (24 atoms, 144 k-points, light settings) on 16 vCPUs (AMD EPYC), summing to 10 min.", "r²SCAN relaxation, 9 runs (spin-polarised): from 21 s (12 atoms, 240 k-points, 6 steps) to 82 s (24 atoms, 280 k-points, 5 steps) on 16 vCPUs (AMD EPYC), summing to 7.3 min.", "r²SCAN single point (24 atoms, 144 k-points, spin-polarised, light settings): 6.5 min on 16 vCPUs (AMD EPYC).", "r²SCAN single point with band energies (24 atoms, 280 k-points, bands at 150 k-points, spin-polarised): 77 s on 16 vCPUs (AMD EPYC).", "Together these used 6.9 vCPU-hours."]}}